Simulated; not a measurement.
{"formula": "Sr5AgO6", "space_group": "C2/m", "property": "magnetic ordering temperature, exchange couplings and magnons", "method": {"name": "r²SCAN fit to collinear orders' energies, with a classical Monte Carlo", "program": "The DFT code and UppASD 6.0.2", "known_error": "Our tests had too few crystals with such spins to give its error."}, "notes": ["These values belong to the calculated collinear order, which may well not be the real one, and another order would have others.", "The couplings are from the energies of collinear orders, with the relaxed crystal held. 10 runs were made, in cells of up to 24 atoms. The k-meshes have 48 to 60 points.", "The magnons are from linear spin-wave theory without anisotropy.", "The Curie–Weiss temperature is much rougher than an ordering temperature, and can have the wrong sign where couplings compete.", "A coupling's neighbours are the number of such pairs that an atom of its first site has, on average.", "With the same couplings, quantum spins S would have mean-field and Curie–Weiss temperatures (S + 1)/S times as large as these classical ones.", "The remaining notes are on the crystal's structure and ground state.", "r²SCAN can choose the wrong magnetic order, or give one to a crystal that really has none."], "caution": "Some of these results are doubtful; see the notes after them.", "values": {"neel_temperature_K": 1.9, "mean_field_temperature_K": 3.0, "curie_weiss_temperature_K": -0.78, "model_keeps_the_order": true, "magnon_bandwidth_meV": 1.8, "fastest_magnon_speed_km_per_s": 1.1, "slowest_magnon_speed_km_per_s": 0.16, "mean_spins_with_what_they_induce_μB": {"Ag": 1.0}, "chief_couplings": [{"pair": "Ag–Ag", "distance_Å": 6.18, "neighbours": 4, "spins": "parallel", "J_meV": 0.05}, {"pair": "Ag–Ag", "distance_Å": 6.35, "neighbours": 2, "spins": "opposed", "J_meV": 0.07}, {"pair": "Ag–Ag", "distance_Å": 6.35, "neighbours": 2, "spins": "parallel", "J_meV": 0.04}, {"pair": "Ag–Ag", "distance_Å": 7.08, "neighbours": 2, "spins": "opposed", "J_meV": -0.22}, {"pair": "Ag–Ag", "distance_Å": 7.96, "neighbours": 4, "spins": "opposed", "J_meV": -0.05}]}, "structure": {"cell": {"a": 6.353, "b": 10.61, "c": 6.352, "beta": 112.22}, "sites": [["Ag", "2a", 0, 0, 0], ["Sr", "2d", 0, 0.5, 0.5], ["Sr", "4g", 0, 0.3361, 0], ["Sr", "4h", 0, 0.1616, 0.5], ["O", "4i", 0.2633, 0, 0.7289], ["O", "8j", 0.2371, 0.1623, 0.2406]], "relaxed_in": "r²SCAN", "starting_structure": "a calculated one from the Alexandria database"}, "ground_state": {"method": "r²SCAN", "program": "dft", "energy_above_hull_meV_per_atom": 78, "magnetic_order": "antiferromagnetic", "kind_of_order_is_decided_in_this_method": false}, "notes_on_the_results": {"notes": ["They are fitted to E = −Σ J e·e over pairs of unit vectors, so a positive J favours parallel spins. There are 5 couplings, out to 8.0 Å, which take in those of longer bonds. They have as many terms as there are energies, so nothing tests the fit. Divalent silver is like divalent copper, for which KCuF₃ came out over four times too warm, and it has hardly been tested here.", "All of one atom's couplings add up to: Ag +0.78 meV. In such a sum each counts as positive where it favours this order. In the model, parallel spins lie 0.49 meV per spin above this order, with the structure held.", "In the model this order is stable against every small turn, so no spiral, canting or other order lies lower.", "The remaining notes are on the crystal's structure and ground state.", "The magnetic order is undecided, since the lowest states are too close to rank with confidence.", "The gap depends on the order: in r²SCAN and on the same k-points, another state, with a net moment of 1.0 μB per formula unit, has a gap that is 0.14 eV narrower.", "Without a U, the gap in r²SCAN of a compound with moments on an open d shell can be several times too narrow."]}, "run_times": {"this_property": ["r²SCAN single point, 10 runs (24 atoms, spin-polarised): from 11 s (48 k-points) to 24 s (60 k-points) on 16 vCPUs (AMD EPYC), summing to 2.7 min.", "UppASD, classical Heisenberg Monte Carlo temperature scan with the model's ground state and spin waves (2 spins and 14 couplings per cell, supercells of some thousands of spins): 20 s on 16 vCPUs (AMD EPYC).", "Together these used 49 vCPU-minutes."]}}